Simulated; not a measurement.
{"formula": "AcNiOsO6", "space_group": "P312", "property": "magnetic ground state among collinear orders", "method": {"name": "r²SCAN+U (U = 2.4 eV on Ni)", "program": "dft", "known_error": "On oxides and halides with a U in our tests, it told rightly whether a magnet has a net moment or is an antiferromagnet in 158 of 184, missed measured ordered moments by 0.3 μB on average, and gave an order to 10 of 11 that really have none."}, "notes": ["The moments are spins alone, and a site's is that within a sphere whose radius is about 0.4 of its atom's shortest bond. That holds only a third to three quarters of a 4d or 5d ion's spin.", "The values with spin–orbit coupling rest on a further run, with no atom moved and the spins started along c. All the others leave it out.", "The ground state's two gaps alone don't show whether spin–orbit coupling has inverted the bands.", "With spin–orbit coupling a gap in r²SCAN+U is usually too narrow, unless the bands are inverted, so it needn't be nearer the real one than the gap without.", "The magnetic orders were compared without spin–orbit coupling, which is strong on Os, and can change which is lowest."], "caution": "Some of these results are doubtful; see the notes after them.", "values": {"magnetic_order": "antiferromagnetic", "kind_of_order_is_decided_in_this_method": true, "net_moment_μB_per_formula_unit": 0.0, "site_moments_μB": {"Ni": [1.65, -1.65], "Os": [0.43, -0.43]}, "with_spin_orbit": {"sizes_of_spin_moments_μB": {"Ni": 1.65, "Os": 0.38}}, "without_it_on_the_same_k_points": {"sizes_of_spin_moments_μB": {"Ni": 1.65, "Os": 0.43}}, "list_of_orders": [{"order": "the ground state's order (spins opposed in all of the Ni–Os pairs at 3.02 Å, none of the Ni–Ni pairs at 5.23 Å and all at 5.25 Å)", "energy_meV_per_magnetic_atom": -15.0}, {"order": "Ni opposed to Os (spins opposed in all of the Ni–Os pairs at 3.02 Å, none of the Ni–Ni pairs at 5.23 Å and none at 5.25 Å)", "energy_meV_per_magnetic_atom": -9.5}, {"order": "spins opposed in 2/3 of the Ni–Os pairs at 3.02 Å, 2/3 of the Ni–Ni pairs at 5.23 Å and all at 5.25 Å", "energy_meV_per_magnetic_atom": -7.3}, {"order": "parallel spins", "energy_meV_per_magnetic_atom": 0}]}, "structure": {"cell": {"a": 5.232, "c": 5.226}, "sites": [["Ni", "1a", 0, 0, 0], ["Ac", "1d", "1/3", "2/3", 0.5], ["Os", "1e", "2/3", "1/3", 0], ["O", "6l", 0.3531, 0.0595, 0.7946]], "relaxed_in": "r²SCAN+U (U = 2.4 eV on Ni)", "starting_structure": "a calculated one from the Alexandria database"}, "ground_state": {"method": "r²SCAN+U", "program": "dft", "energy_above_hull_meV_per_atom": 24}, "notes_on_the_results": {"notes": ["By their coarse meshes of k-points, the list's energies can be several meV off.", "Spins are opposed in all of the Ni–Os pairs at 3.02 Å.", "This is the lowest state found from 13 collinear starts. The list's distances and energies, per Ni or Os atom, are from rougher runs with fewer k-points, on the structure relaxed from parallel spins. With the two compared states relaxed and with the full k-points, this state lies 18.6 meV per Ni or Os atom below parallel spins. The list leaves out further states, from −2.7 up.", "The electrons with a U may settle in several states, and this is the lowest that a search found in this cell.", "The crystal has moments on Os, which has no U, and in our tests on such compounds so narrow a gap in r²SCAN+U was typically a seventh of HSE06's."]}}